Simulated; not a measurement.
{"formula": "Ho2Al", "space_group": "Pnma", "property": "relaxed structure and formation energy", "method": {"name": "r²SCAN", "program": "our DFT code", "known_error": "On compounds of trivalent lanthanides with 4f in the core in our tests, it missed measured volumes by 1.5% and five formation enthalpies by 0.1 eV per atom on average. Its competing phases and elements may have used one too. Put on one zero, their energies agreed within 0.13 meV per atom in nine of ten, but about one magnetic run in fifty ended in another state."}, "notes": ["A learned potential took the relaxation's first steps, and DFT finished it. No distortion of lower symmetry was looked for, except any that an order of spins or orbitals brings, so the crystal may be unstable against one.", "The hull is built from a list of measured and predicted phases of these elements, in the same method. Most of those were relaxed by a learned potential and then loosely by DFT, which in a few left the potential's cell as it was.", "The states at the Fermi level are averaged over about 0.1 eV.", "A label such as Ho1 counts that element's sites, in the structure's order.", "Ho is calculated as trivalent, with its 4f electrons held in the core, so their moment and levels are left out. Its PAW file is pslibrary's, regenerated with an added f projector that was set by agreement with VASP."], "caution": "Some of these results are doubtful; see the notes after them.", "values": {"formation_energy_eV_per_atom": -0.338, "energy_above_hull_meV_per_atom": 0, "band_gap_eV": 0.0, "states_at_fermi_level_per_eV_per_atom": 0.73, "unenhanced_sommerfeld_coefficient_mJ_per_K2_per_mol_of_atoms": 1.71, "density_g_per_cm3": 7.69, "volume_Å3_per_atom": 25.69, "magnetic_order_without_4f_moments": "none", "dimensions_of_bonding": 3, "is_polar": false, "nearest_neighbours_Å": {"Ho–Al": 3.03}, "neighbours": {"Ho1": "5 Al (2 at 3.13, 1 at 3.17 and 2 at 3.52 Å) and 8 Ho at 3.34 to 3.57 Å", "Ho2": "5 Al at 3.03 to 3.40 Å and 8 Ho at 3.38 to 3.80 Å", "Al": "10 Ho at 3.03 to 3.52 Å"}, "lowest_mixture_of_other_formulas": [{"formula": "Ho5Al3", "space_group": "I4/mcm", "share_of_atoms": 0.889, "formation_energy_eV_per_atom": -0.36, "structure_is_by_analogy": true}, {"formula": "Ho", "share_of_atoms": 0.111}], "energy_above_that_mixture_meV_per_atom": -18}, "structure": {"cell": {"a": 6.509, "b": 5.059, "c": 9.363}, "sites": [["Ho", "4c", 0.026, 0.25, 0.2098], ["Ho", "4c", 0.1903, 0.25, 0.5732], ["Al", "4c", 0.2108, 0.25, 0.8969]], "relaxed_in": "r²SCAN", "before_relaxation": {"source": "a calculated one from the Materials Project", "space_group": "Pnma", "cell": {"a": 6.52, "b": 5.061, "c": 9.361}, "sites": [["Ho", "4c", 0.0255, 0.25, 0.2099], ["Ho", "4c", 0.1896, 0.25, 0.5737], ["Al", "4c", 0.2103, 0.25, 0.8975]]}}, "measured": ["The measured melting point is 1291 K, from the phase diagram (assessed by the Alloy Phase Diagram Program)."], "notes_on_the_results": {"notes": ["The formation energy is relative to hcp Ho (with weak ferromagnetic 5d moments in r²SCAN; another order or stacking of that metal may lie slightly lower) and fcc Al.", "Learned potentials relaxed some other structures of this formula and put them higher, and DFT didn't calculate them, so one may still be lower. The nearest is in space group P6_3/mmc, and is estimated to lie about 10 meV per atom higher.", "The relaxed crystal is itself among the listed phases, one from the Materials Project, and the Materials Project or the COD lists a sample in its space group.", "Formation energies here have false steps from one lanthanide to the next. The energy above the hull mostly cancels these steps. These calculations overstate the lanthanides' contraction. In our r²SCAN tests against measured cells, insulators' volumes were typically 2% too large with Pr or Nd and 1 to 2% too small with Dy to Tm, against 0.5% too large with Y, La or Lu.", "No lower state came from starting with parallel or opposed spins.", "In r²SCAN the crystal came out without moments, but a metal with much Ho can have a lower state with weak 5d moments, as the element has. Its formation energy, and any height above the hull, would then be slightly too high."]}, "run_times": {"relaxation_and_ground_state": ["The learned potential PET-OMat, first guess at the structure, which DFT may not use (12 atoms): 15 s on 4 vCPUs (Intel Xeon).", "Our DFT code, r²SCAN single point, 9 runs (12 atoms): from 15 s (108 k-points, light settings) to 62 s (108 k-points, spin-polarised, light settings) on 4 vCPUs (AMD EPYC), summing to 5.0 min.", "Our DFT code, r²SCAN single point, 3 runs (12 atoms): from 8 s (280 k-points) to 11 s (108 k-points, spin-polarised, light settings) on 16 vCPUs (AMD EPYC), summing to 29 s.", "Our DFT code, r²SCAN relaxation (12 atoms, 120 k-points, 6 steps): 12 s on 16 vCPUs (AMD EPYC).", "Our DFT code, r²SCAN single point with band energies (12 atoms, 144 k-points, bands at 150 k-points): 8 s on 16 vCPUs (AMD EPYC).", "Together these used 34 vCPU-minutes."]}}